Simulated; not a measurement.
{"material": "amorphous SiO₂/largely crystalline HfO₂ with an oxide layer of 50% Tm and 50% Zr", "family": "dipole layers between amorphous silica and largely crystalline hafnia", "design": {"dopant": "Tm", "codopant": "Zr", "share": 50}, "added_cations_1e14_per_cm2": {"Tm": 3.63, "Zr": 3.63}, "method": "Learned potentials made this structure. NEP89 quenched the two films, and PET-MAD relaxed them, and then, with every mass set to 25 u, melted the middle of the stack at 5000 K, held it at 3200 K for 4.5 ps, cooled it to 1400 K in 9 ps and then to 100 K, and relaxed it. r²SCAN in our DFT code at 500 eV (PAW, Γ point, dipole correction) then relaxed it for up to 12 steps, towards 0.12 eV/Å. Atoms tagged 0 stayed where the potentials put them, and those tagged 2 moved as one body. The undoped stacks' and crystalline oxides' values were calculated beforehand in our DFT code, with the same PAW files. A threshold shift is the vacuum step of a blank, which is the same stack with a layer of HfO₂, less this stack's. The learned potential is poor for open 4f shells, so it melted Lu in place of Tm, and only the DFT relaxation tells the two apart. There Tm is trivalent, with its 4f electrons held in the core, so their levels are left out of the gap.", "check_against_measurements": "This method missed its check: for six elements, differences between mean shifts were 0.32 V off, where 0.25 was allowed and predicting no change gives 0.44. That supports a large change's direction, and not its size. The other quantities are unchecked. No measured shift was compared for Tm. No measured shift was compared for Zr.", "limits": "There is no silicon channel, gate metal or fixed charge, and the layer was put at the interface by hand. The potentials have no explicit long-range electrostatics. PET-MAD's energies favour large dipoles more than r²SCAN's do, so it probably exaggerates differences between layers. The slab's free faces can set its gap. The melt's height is fixed by an assumed volume for each oxide, which the added thickness mostly repeats.", "note": "This is one small glass. Its step scatters from glass to glass by 0.6 to 1.2 V, depending on the layer, so only the mean of many is a prediction. A state's shares are as our DFT code divides it among the atoms, and another division would give other shares.", "caution": "Some of these results are doubtful; see the notes after them.", "zero_of_the_shifts": "The blank only adds HfO₂ to HfO₂, which should shift nothing, yet its vacuum step lies 0.26 ± 0.05 V from that of the stack with no layer, for an unknown cause. So the zero of these shifts is unsure by about that much, and those from the blank were mostly more negative than the measured ones. This layer's mean shift is negative from the blank and positive from the stack with no layer, so the calculation doesn't show which way it moves a threshold.", "threshold_shift_of_all_cells_V": {"mean": -0.135, "standard_error": 0.071, "cells": 128, "mean_from_the_stack_with_no_layer": 0.13}, "r2SCAN": {"vacuum_step_hafnia_less_silica_eV": -0.999, "slab_gap_eV": 4.275, "highest_filled_state_shares": {"O": 0.96, "Si": 0.0, "Hf": 0.04, "Zr": 0.0, "Tm": 0.0}, "lowest_empty_state_shares": {"O": 0.49, "Si": 0.01, "Hf": 0.18, "Zr": 0.27, "Tm": 0.04}, "threshold_shift_V": -0.623, "largest_force_left_eV_per_angstrom": 0.12, "dopants": {"Tm": {"effective_coordination_number": 5.51, "oxygen_bond_angstrom": 2.247, "share_of_its_oxygens_on_Si": 0.42, "share_of_its_oxygens_on_Hf": 0.42}, "Zr": {"effective_coordination_number": 4.68, "oxygen_bond_angstrom": 2.06, "share_of_its_oxygens_on_Si": 0.35, "share_of_its_oxygens_on_Hf": 0.5}}, "Si_O_Si_bridges": 43, "oxygens_on_one_Si": 10, "O_O_bonds": 0}, "structure_from_the_learned_potentials": {"cell_angstrom": [10.5, 10.5, 29.0], "elements": "O Si O Si O O O Si Si Si Si O O O O O O O Si O O O O O O O O Si Si O O O Si Si Si Si O O O O O Si O Si Si O O Si O O O Si Si Si O O Si O O O O O O O O O O Si Si O O Si O O O O Hf O Hf O Hf O O O O O O O Hf O O O O Hf O Hf Hf Hf Hf Hf O O O O O O O O Hf Hf O O O O O O O O Hf Hf O O Hf O Hf O O Hf O Hf O Hf O O Hf O Hf O Hf Hf O Hf O O O O O Zr O Zr O O O Tm Tm Zr O Tm O Tm O O O O O Zr", "tags": "1110001101110111100011001101110100101100111100011110000000010000010000011221121111111212211212212211222212111121112221121222222221121121221211221111111111111111111111", "positions_angstrom": [[8.199, 4.728, 12.336], [2.758, 9.972, 13.851], [6.12, 2.573, 9.514], [8.991, 2.382, 6.335], [5.299, 9.043, 7.235], [9.316, 6.219, 5.249], [3.258, 9.362, 12.336], [9.421, 1.842, 11.131], [4.609, 7.704, 7.818], [0.302, 4.546, 10.371], [5.329, 2.437, 10.946], [2.072, 10.457, 10.332], [9.418, 9.768, 7.597], [8.924, 2.036, 12.656], [7.225, 5.5, 10.016], [3.797, 6.595, 11.806], [4.039, 5.444, 9.543], [3.86, 3.095, 8.123], [1.38, 1.75, 6.694], [6.755, 5.609, 5.242], [3.76, 0.682, 14.243], [4.739, 7.806, 9.429], [10.026, 8.776, 5.248], [5.055, 3.831, 5.983], [5.648, 3.95, 11.569], [8.253, 1.301, 10.162], [8.08, 2.36, 7.689], [3.702, 6.866, 10.258], [9.575, 5.171, 13.096], [9.409, 6.632, 13.841], [10.437, 7.407, 7.447], [5.866, 1.366, 12.019], [5.292, 5.45, 5.915], [2.692, 6.386, 6.266], [2.835, 1.083, 9.45], [8.342, 5.941, 8.875], [6.302, 6.35, 12.569], [9.816, 5.536, 9.523], [0.071, 2.704, 6.608], [8.96, 0.892, 5.631], [1.779, 4.345, 9.669], [2.138, 9.081, 11.144], [10.13, 3.075, 10.401], [9.964, 9.503, 11.392], [9.948, 10.167, 6.099], [8.339, 5.241, 7.434], [8.464, 3.611, 5.416], [7.312, 1.668, 8.924], [8.821, 9.346, 12.521], [0.795, 8.783, 12.056], [3.713, 2.08, 10.503], [4.161, 2.634, 6.601], [5.199, 0.071, 7.749], [8.218, 5.172, 5.815], [0.951, 0.298, 6.096], [2.693, 2.35, 5.929], [10.4, 7.28, 5.816], [2.547, 5.174, 7.359], [3.906, 0.121, 8.728], [10.018, 8.807, 9.934], [8.208, 7.57, 8.716], [5.4, 6.366, 7.282], [3.919, 6.022, 5.232], [6.625, 0.3, 8.457], [1.715, 1.569, 8.258], [10.369, 0.547, 11.224], [4.995, 1.237, 6.623], [9.597, 8.398, 8.447], [3.162, 4.442, 8.687], [3.12, 7.67, 7.16], [1.366, 6.71, 5.415], [6.795, 5.135, 11.582], [5.018, 8.043, 17.768], [1.871, 9.721, 23.764], [1.872, 6.223, 23.768], [0.229, 2.775, 19.953], [4.744, 0.81, 16.14], [1.87, 2.72, 23.764], [4.892, 4.923, 15.921], [7.956, 0.512, 18.447], [4.172, 0.71, 19.645], [0.272, 9.985, 19.835], [0.266, 5.966, 19.905], [2.505, 1.276, 18.532], [2.575, 4.067, 18.706], [4.276, 4.473, 21.754], [4.515, 2.763, 15.85], [9.526, 4.479, 21.753], [3.022, 7.972, 23.339], [8.059, 4.667, 18.262], [10.461, 1.244, 17.795], [9.53, 7.971, 21.755], [9.765, 4.104, 14.408], [3.019, 0.971, 23.337], [6.797, 0.974, 21.951], [1.36, 2.718, 17.705], [0.436, 9.721, 22.234], [5.687, 6.223, 22.239], [1.664, 5.958, 18.413], [4.508, 7.992, 19.665], [9.523, 0.978, 21.752], [1.551, 4.473, 21.95], [9.563, 9.725, 23.702], [9.561, 2.726, 23.704], [5.568, 6.215, 20.124], [9.564, 6.223, 23.71], [6.543, 0.35, 15.476], [5.444, 4.209, 17.936], [9.475, 1.055, 19.624], [9.497, 4.381, 19.634], [6.801, 4.474, 21.948], [7.067, 5.246, 15.586], [5.255, 2.725, 20.076], [1.436, 2.499, 12.924], [4.273, 0.972, 21.754], [7.124, 6.222, 23.767], [4.314, 9.724, 23.712], [3.041, 9.479, 19.476], [3.576, 7.894, 16.491], [8.268, 0.973, 23.336], [3.253, 5.853, 16.806], [4.314, 6.22, 23.708], [8.273, 7.972, 23.338], [1.556, 7.972, 21.948], [3.019, 4.47, 23.338], [7.12, 2.725, 23.765], [6.804, 7.971, 21.95], [5.683, 2.724, 22.238], [7.122, 9.722, 23.765], [1.41, 9.908, 18.114], [8.146, 2.715, 19.892], [5.684, 9.722, 22.239], [10.426, 9.489, 16.638], [5.5, 9.742, 20.147], [0.434, 2.723, 22.235], [1.489, 2.605, 15.698], [8.271, 4.473, 23.338], [1.548, 0.972, 21.947], [6.773, 2.668, 18.439], [0.436, 6.224, 22.238], [3.044, 8.484, 14.542], [4.369, 4.639, 19.605], [4.278, 7.978, 21.757], [4.31, 2.722, 23.706], [3.966, 4.743, 14.233], [7.941, 2.547, 16.654], [1.798, 7.846, 17.638], [8.645, 4.318, 16.355], [0.09, 4.451, 17.653], [8.526, 10.46, 16.536], [3.246, 9.974, 16.713], [9.217, 0.52, 14.725], [1.239, 10.434, 14.087], [7.317, 7.154, 14.43], [3.106, 2.876, 14.142], [0.046, 2.056, 14.09], [3.116, 6.39, 19.657], [10.149, 8.936, 14.453], [2.34, 7.789, 10.183], [7.174, 0.261, 13.312], [8.247, 8.677, 15.54], [5.112, 6.98, 15.215], [5.354, 1.165, 18.047], [6.079, 8.848, 13.398], [0.262, 5.09, 11.951], [4.608, 7.566, 13.285]]}, "structure_after_r2SCAN": {"cell_angstrom": [10.5, 10.5, 29.0], "elements": "O Si O Si O O O Si Si Si Si O O O O O O O Si O O O O O O O O Si Si O O O Si Si Si Si O O O O O Si O Si Si O O Si O O O Si Si Si O O Si O O O O O O O O O O Si Si O O Si O O O O Hf O Hf O Hf O O O O O O O Hf O O O O Hf O Hf Hf Hf Hf Hf O O O O O O O O Hf Hf O O O O O O O O Hf Hf O O Hf O Hf O O Hf O Hf O Hf O O Hf O Hf O Hf Hf O Hf O O O O O Zr O Zr O O O Tm Tm Zr O Tm O Tm O O O O O Zr", "tags": "1110001101110111100011001101110100101100111100011110000000010000010000011221121111111212211212212211222212111121112221121222222221121121221211221111111111111111111111", "positions_angstrom": [[8.271, 4.771, 12.283], [2.955, 10.006, 13.696], [6.148, 2.6, 9.47], [8.991, 2.382, 6.335], [5.299, 9.043, 7.235], [9.316, 6.219, 5.249], [3.396, 9.384, 12.168], [9.458, 1.825, 11.088], [4.609, 7.704, 7.818], [0.317, 4.513, 10.301], [5.372, 2.452, 10.9], [2.056, 10.501, 10.307], [9.418, 9.768, 7.597], [8.989, 2.074, 12.602], [7.223, 5.445, 9.952], [3.726, 6.602, 11.766], [4.052, 5.44, 9.524], [3.86, 3.095, 8.123], [1.38, 1.75, 6.694], [6.755, 5.609, 5.242], [3.975, 0.708, 14.032], [4.767, 7.793, 9.428], [10.026, 8.776, 5.248], [5.055, 3.831, 5.983], [5.696, 3.951, 11.552], [8.267, 1.274, 10.15], [8.08, 2.36, 7.689], [3.688, 6.864, 10.218], [9.692, 5.156, 13.007], [9.599, 6.607, 13.765], [10.437, 7.407, 7.447], [5.926, 1.39, 11.955], [5.292, 5.45, 5.915], [2.692, 6.386, 6.266], [2.849, 1.11, 9.437], [8.342, 5.941, 8.875], [6.373, 6.414, 12.38], [9.82, 5.522, 9.497], [0.071, 2.704, 6.608], [8.96, 0.892, 5.631], [1.796, 4.315, 9.636], [2.205, 9.099, 11.058], [10.161, 3.034, 10.312], [10.028, 9.437, 11.372], [9.948, 10.167, 6.099], [8.339, 5.241, 7.434], [8.464, 3.611, 5.416], [7.326, 1.659, 8.916], [8.897, 9.206, 12.485], [0.898, 8.772, 12.016], [3.749, 2.102, 10.485], [4.161, 2.634, 6.601], [5.199, 0.071, 7.749], [8.218, 5.172, 5.815], [0.951, 0.298, 6.096], [2.693, 2.35, 5.929], [10.4, 7.28, 5.816], [2.547, 5.174, 7.359], [3.906, 0.121, 8.728], [10.084, 8.758, 9.916], [8.208, 7.57, 8.716], [5.4, 6.366, 7.282], [3.919, 6.022, 5.232], [6.625, 0.3, 8.457], [1.715, 1.569, 8.258], [10.36, 0.497, 11.227], [4.995, 1.237, 6.623], [9.597, 8.398, 8.447], [3.162, 4.442, 8.687], [3.12, 7.67, 7.16], [1.366, 6.71, 5.415], [6.855, 5.123, 11.522], [5.354, 8.112, 17.496], [2.246, 9.789, 23.472], [2.247, 6.291, 23.476], [0.586, 2.84, 19.648], [4.981, 0.89, 15.905], [2.244, 2.789, 23.473], [5.137, 4.946, 15.666], [8.239, 0.578, 18.244], [4.491, 0.752, 19.375], [0.623, 10.056, 19.59], [0.617, 6.025, 19.665], [2.818, 1.326, 18.253], [2.896, 4.118, 18.462], [4.651, 4.542, 21.463], [4.735, 2.828, 15.564], [9.9, 4.547, 21.462], [3.397, 8.04, 23.048], [8.344, 4.767, 18.041], [10.755, 1.292, 17.522], [9.904, 8.039, 21.463], [9.961, 4.08, 14.258], [3.393, 1.04, 23.045], [7.172, 1.042, 21.659], [1.653, 2.777, 17.483], [0.811, 9.789, 21.943], [6.062, 6.291, 21.947], [1.993, 6.012, 18.164], [4.874, 8.048, 19.39], [9.897, 1.046, 21.46], [1.926, 4.542, 21.658], [9.937, 9.793, 23.411], [9.935, 2.794, 23.412], [5.923, 6.27, 19.83], [9.939, 6.291, 23.418], [6.784, 0.406, 15.291], [5.748, 4.241, 17.654], [9.809, 1.122, 19.353], [9.834, 4.46, 19.354], [7.176, 4.542, 21.657], [7.269, 5.288, 15.322], [5.618, 2.796, 19.81], [1.568, 2.485, 12.715], [4.647, 1.041, 21.462], [7.498, 6.291, 23.476], [4.688, 9.792, 23.42], [3.386, 9.521, 19.2], [3.873, 7.936, 16.278], [8.643, 1.042, 23.044], [3.552, 5.896, 16.593], [4.688, 6.289, 23.416], [8.647, 8.04, 23.047], [1.931, 8.04, 21.657], [3.393, 4.539, 23.047], [7.495, 2.793, 23.474], [7.178, 8.04, 21.658], [6.058, 2.792, 21.946], [7.497, 9.79, 23.473], [1.719, 9.949, 17.868], [8.517, 2.786, 19.62], [6.059, 9.79, 21.948], [10.67, 9.487, 16.477], [5.848, 9.813, 19.856], [0.808, 2.792, 21.944], [1.742, 2.648, 15.458], [8.645, 4.542, 23.046], [1.922, 1.04, 21.656], [7.091, 2.715, 18.212], [0.81, 6.292, 21.947], [3.195, 8.509, 14.375], [4.7, 4.708, 19.322], [4.653, 8.047, 21.466], [4.685, 2.791, 23.415], [4.142, 4.829, 14.008], [8.215, 2.624, 16.424], [2.091, 7.897, 17.39], [8.863, 4.417, 16.128], [0.388, 4.52, 17.407], [8.749, 10.467, 16.351], [3.544, 10.019, 16.478], [9.458, 0.474, 14.545], [1.449, 10.478, 13.962], [7.495, 7.258, 14.21], [3.335, 2.932, 13.832], [0.272, 2.037, 13.974], [3.464, 6.459, 19.382], [10.406, 8.9, 14.366], [2.356, 7.821, 10.069], [7.351, 0.291, 13.168], [8.464, 8.682, 15.406], [5.336, 7.037, 14.992], [5.645, 1.24, 17.78], [6.208, 8.912, 13.231], [0.348, 5.07, 11.854], [4.748, 7.602, 13.102]]}, "notes_on_the_results": {"known_limit": "Where our DFT code holds a lanthanide's 4f shell in the core, it uses pslibrary's PAW files with an added f projector. That projector was set by agreement with VASP, so a repeat in VASP isn't wholly independent. "}, "run_times": ["melt and quench of 2 cells with the learned potential PET-MAD, 64 runs (166 atoms): 2,627 to 6,850 s each on 4 vCPUs (AMD EPYC, Intel Xeon).", "r²SCAN relaxation in our DFT code, 128 runs (166 atoms): 137 to 1,995 s each on 16 vCPUs (AMD EPYC, Intel Xeon).", "HSE06 single point in our DFT code, 4 runs (166 atoms): 693 to 1,357 s each on 16 vCPUs (AMD EPYC, Intel Xeon)."]}